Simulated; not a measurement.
{"formula": "TiPt9In2", "space_group": "P4/mmm", "property": "relaxed structure and formation energy", "method": {"name": "r²SCAN", "program": "our DFT code", "known_error": "On alloys and other crystals with few anions or none in our tests, it missed measured formation enthalpies by 0.05 eV per atom and volumes by 1.5% on average. Its competing phases and elements may have used any of our builds. Put on one zero, their energies agreed within 0.13 meV per atom in nine of ten, but about one magnetic run in fifty ended in another state."}, "notes": ["A learned potential took the relaxation's first steps, and DFT finished it. No distortion of lower symmetry was looked for, except any that an order of spins or orbitals brings, so the crystal may be unstable against one.", "The values with spin–orbit coupling rest on a further run, with no atom moved. All the others leave it out. In our tests on six compounds, our DFT code and VASP differed by 0.01 eV per atom on average in the coupling's effect on the formation energy.", "The hull is built from a list of measured and predicted phases of these elements, in the same method. Most of those were relaxed by a learned potential and then loosely by DFT, which in a few left the potential's cell as it was.", "In our tests the cohesive energies of 22 transition metals missed by 0.4 eV per atom on average, and a compound carries its elements' errors in proportion.", "The states at the Fermi level are averaged over about 0.1 eV.", "A label such as Pt1 counts that element's sites, in the structure's order.", "The formation energy is relative to ω-Ti (lower in r²SCAN than its usual form), fcc Pt and tetragonal In.", "Our list of phases has no other structure of this formula, so none was compared."], "values": {"formation_energy_eV_per_atom": -0.632, "energy_above_hull_meV_per_atom": 0, "cohesive_energy_eV_per_atom": 5.68, "band_gap_eV": 0.0, "states_at_fermi_level_per_eV_per_atom": 0.58, "unenhanced_sommerfeld_coefficient_mJ_per_K2_per_mol_of_atoms": 1.38, "density_g_per_cm3": 17.82, "volume_Å3_per_atom": 15.79, "magnetic_order": "none", "formation_energy_with_spin_orbit_eV_per_atom": -0.6, "band_gap_with_spin_orbit_eV": 0.0, "states_at_fermi_level_with_spin_orbit_per_eV_per_atom": 0.54, "dimensions_of_bonding": 3, "is_polar": false, "nearest_neighbours_Å": {"Pt–Pt": 2.74, "Ti–Pt": 2.74, "Pt–In": 2.82}, "neighbours": {"Ti": "12 Pt (8 at 2.74 and 4 at 2.82 Å) [cuboctahedron]", "Pt1": "8 Pt at 2.74 Å and 4 Ti at 2.82 Å [cuboctahedron]", "Pt2": "8 Pt (4 at 2.82 and 4 at 2.85 Å) and 4 In at 2.83 Å [cuboctahedron]", "Pt3": "4 In at 2.82 Å and 8 Pt (4 at 2.85 and 4 at 2.86 Å) [cuboctahedron]", "Pt4": "2 Ti at 2.74 Å, 8 Pt (2 at 2.74, 4 at 2.82 and 2 at 2.86 Å) and 2 In at 2.89 Å [cuboctahedron]", "In": "12 Pt (4 at 2.82, 4 at 2.83 and 4 at 2.89 Å) [cuboctahedron]"}, "shortest_distances_of_other_pairs_Å": {"Ti–In": 3.97, "Ti–Ti": 3.98, "In–In": 3.98}, "lowest_mixture_of_other_formulas": [{"formula": "TiPt12In3", "space_group": "P4/mmm", "share_of_atoms": 0.667, "formation_energy_eV_per_atom": -0.582, "structure_is_from": "Alexandria"}, {"formula": "TiPt6In", "space_group": "P4/mmm", "share_of_atoms": 0.333, "formation_energy_eV_per_atom": -0.725, "structure_is_from": "Alexandria"}], "energy_above_that_mixture_meV_per_atom": -2}, "structure": {"cell": {"a": 3.982, "c": 11.945}, "sites": [["Ti", "1a", 0, 0, 0], ["Pt", "1c", 0.5, 0.5, 0], ["Pt", "2e", 0, 0.5, 0.5], ["Pt", "2h", 0.5, 0.5, 0.3291], ["Pt", "4i", 0, 0.5, 0.157], ["In", "2g", 0, 0, 0.3322]], "relaxed_in": "r²SCAN", "before_relaxation": {"source": "a calculated one from the Alexandria database", "space_group": "P4/mmm", "cell": {"a": 4.013, "c": 12.049}, "sites": [["Ti", "1a", 0, 0, 0], ["Pt", "1c", 0.5, 0.5, 0], ["Pt", "2e", 0, 0.5, 0.5], ["Pt", "2h", 0.5, 0.5, 0.3288], ["Pt", "4i", 0, 0.5, 0.1565], ["In", "2g", 0, 0, 0.3317]]}}, "notes_on_the_results": {"notes": ["The relaxed crystal is itself among the listed phases, one from Alexandria.", "No lower state came from starting with parallel spins."]}, "run_times": {"relaxation_and_ground_state": ["The learned potential PET-MAD, first guess at the structure, which DFT may not use (12 atoms): 14 s on 4 vCPUs (AMD EPYC).", "Our DFT code, r²SCAN single point, 5 runs (12 atoms): from 11 s (243 k-points, light settings) to 27 s (486 k-points) on 4 vCPUs (AMD EPYC), summing to 96 s.", "Our DFT code, r²SCAN relaxation (12 atoms, 196 k-points, 5 steps): 11 s on 16 vCPUs (AMD EPYC).", "Our DFT code, r²SCAN single point with band energies (12 atoms, 256 k-points, bands at 126 k-points): 11 s on 16 vCPUs (AMD EPYC).", "Our DFT code, r²SCAN single point with density of states (12 atoms, 150 k-points, 1,200-point k-mesh for the density of states): 14 s on 16 vCPUs (AMD EPYC).", "Our DFT code, r²SCAN+SOC single point with density of states (12 atoms, 150 k-points, 1,200-point k-mesh for the density of states): 36 s on 16 vCPUs (AMD EPYC).", "Together these used 27 vCPU-minutes."]}}